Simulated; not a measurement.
{"formula": "CaAgAs", "space_group": "P6_3/mmc", "property": "spin–orbit splittings at the band edges", "method": {"name": "r²SCAN with spin–orbit coupling", "program": "dft", "known_error": "In our tests on 11 semiconductors with no atom heavier than tellurium, r²SCAN's split-off energies were typically 5% under the measured ones (in Carrier and Wei, arXiv:cond-mat/0403409), while its gaps are usually too narrow, and its spin splittings have had only one test against measurement (Sakano et al., arXiv:1205.3005)."}, "notes": ["The bands, and so the gap, were made self-consistent with spin–orbit coupling, with no atom moved."], "caution": "The crystal's structure or ground state is in some doubt; see the notes after the results.", "structure": {"cell": {"a": 4.459, "c": 7.785}, "sites": [["Ca", "2a", 0, 0, 0], ["Ag", "2c", "1/3", "2/3", 0.25], ["As", "2d", "1/3", "2/3", 0.75]], "relaxed_in": "r²SCAN", "starting_structure": "a calculated one from the Open Quantum Materials Database"}, "values": {"r²SCAN_gap_without_the_coupling_eV": 0.07, "r²SCAN_gap_with_the_coupling_eV": 0.0}, "ground_state": {"method": "r²SCAN", "program": "dft", "energy_above_hull_meV_per_atom": 42, "magnetic_order": "none"}, "notes_on_the_results": {"notes": ["With the coupling any gap is under 0.05 eV in this functional, so there are no band edges to tell of.", "HSE06 with the coupling keeps a gap, of 0.24 eV.", "The remaining notes are on the crystal's structure and ground state.", "The crystal lies 42 meV per atom above another structure of this formula, a measured one (COD 7209305) in space group P-62m.", "In r²SCAN, a gap as narrow as this crystal's is often half the real one, or less."]}, "run_times": {"this_property": ["r²SCAN+SOC single point with band energies (6 atoms, 320 k-points, with a search for the band edges over many further k-points): 12 s on 16 vCPUs (Intel Xeon)."]}}